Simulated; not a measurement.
{"formula": "AlPSe4", "space_group": "P222", "property": "Bader charges", "method": {"name": "r²SCAN+rVV10, with Bader's analysis of the density", "program": "our DFT code", "known_error": "In our tests on over 100 crystals, our DFT code's and VASP's mean charges of an element differed by 0.01 e in the median, and by about 0.3 e at most, in perchlorates, where our DFT code's match a calculation with all the electrons."}, "notes": ["A Bader charge is not an oxidation state: in a salt it's usually smaller, and in an alloy it also counts how the atoms share the space.", "Our own script averages the atoms' charges, and gives any maximum of the density on a bond between two like atoms of a non-metal or metalloid to those atoms.", "The remaining notes are on the crystal's structure and ground state.", "The gap in r²SCAN+rVV10 is typically 20 to 30% too narrow, by our tests."], "caution": "The crystal's structure or ground state is in some doubt; see the notes after the results.", "values": {"mean_charges_e": {"Al": 2.24, "P": 0.52, "Se": -0.69}, "mean_basin_volumes_Å3": {"Al": 6.2, "P": 14.9, "Se": 37.1}}, "structure": {"cell": {"a": 5.997, "b": 5.991, "c": 9.444}, "sites": [["Al", "1a", 0, 0, 0], ["Al", "1f", 0.5, 0, 0.5], ["P", "1b", 0.5, 0, 0], ["P", "1h", 0.5, 0.5, 0.5], ["Se", "4u", 0.2697, 0.2148, 0.8743], ["Se", "4u", 0.2806, 0.2711, 0.3775]], "relaxed_in": "r²SCAN+rVV10", "starting_structure": "a calculated one from the Alexandria database"}, "ground_state": {"method": "r²SCAN+rVV10", "program": "our DFT code", "energy_above_hull_meV_per_atom": 31, "magnetic_order": "none"}, "notes_on_the_results": {"notes": ["The remaining notes are on the crystal's structure and ground state.", "The crystal lies 31 meV per atom above another structure of this formula, one built by analogy with a form of AlPS₄, in space group P-42c."]}, "run_times": {"this_property": ["Our DFT code, r²SCAN+rVV10 single point with Bader charges (12 atoms, 120 k-points): 61 s on 4 vCPUs (Intel Xeon)."]}}